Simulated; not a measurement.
{"formula": "VRu2Be", "space_group": "P4/mmm", "property": "optical response and colour of a metal", "method": {"name": "r²SCAN", "program": "dft", "known_error": "In our tests on 21 metals, its reflectance near 633 nm missed the measured one by 4 percentage points in the median, but by 19 to 28 in copper, TiN and AuAl₂, and in an earlier test by 38 in VN."}, "notes": ["The spectrum is that of independent particles, without local fields or spin–orbit coupling. The free electrons' damping isn't calculated, but taken as 0.1 eV. The transitions between bands are smeared by 0.1 eV, and their lifetimes, which would smooth peaks and dips, are left out.", "A reflectance is a flat surface's at normal incidence, and the colour is that of its mirror reflection in daylight. They and ε are means over polarisations. The film is free-standing and has that mean ε, and the sunlight is AM1.5G. The sphere is far smaller than the wavelength, and a value for a range is a mean over photon energy.", "The lowest plasmon is taken as the first energy at which ε₁ rises through zero with an ε₂ under 2, or under 5 if that zero is sharp. The strongest peak of energy loss can lie far higher. Over 8 eV ε₁ often grazes zero, so the plasmon can be many eV wide, and another zero could have counted. Its energy hasn't been tested against measurement."], "structure": {"cell": {"a": 2.923, "c": 5.639}, "sites": [["V", "1a", 0, 0, 0], ["Ru", "2h", 0.5, 0.5, 0.2621], ["Be", "1b", 0, 0, 0.5]], "relaxed_in": "r²SCAN", "starting_structure": "a calculated one from the Open Quantum Materials Database"}, "values": {"unscreened_plasma_energy_of_free_electrons_eV": 5.34, "least_unscreened_plasma_energy_over_polarisations_eV": 4.04, "polarisation_of_plasmon_and_onset": "across c", "lowest_plasmon_eV": 14.64, "interband_onset_eV": null, "reflectance_percent": {"450 nm": 63, "550 nm": 60, "633 nm": 58, "650 nm": 58}, "permittivity_at_633_nm": {"ε1": 15, "ε2": 36}, "interband_ε2": {"0.5 eV": 32, "0.75 eV": 19, "1 eV": 22, "1.25 eV": 28, "1.5 eV": 33, "2 eV": 37, "3 eV": 37, "5 eV": 11}, "colour_CIELAB": {"L*": 82, "a*": 0, "b*": -3, "C*": 3}, "sunlight_absorbed_by_an_opaque_piece_percent": 39, "daylight_through_a_10_nm_film_percent": 10, "width_of_hyperbolic_range_eV": 0.0, "absorption_of_a_small_sphere_in_water_um2_per_um3": {"400 to 700 nm": 6.6, "700 to 1350 nm": 3.5}, "mean_interband_ε2_from_800_to_2500_nm": 26}, "ground_state": {"method": "r²SCAN", "program": "dft", "energy_above_hull_meV_per_atom": 0, "magnetic_order": "none"}, "notes_on_the_results": {"notes": ["The free electrons' plasma energy is 5.34 eV (5.9 across c and 4.0 along c). The plasmon is given for light polarised across c, where the crystal conducts best. That polarisation's ε₁ first rises through zero at 1.00 eV, but with an ε₂ of 30 that is too damped to count as a plasmon. The lowest zero that is sharp, or has little loss, is the plasmon at 14.64 eV.", "Up to 8 eV, the mean ε₂ of the transitions between bands has a local peak of 39 at 2.8 eV. For light polarised across c, the ε₂ of the transitions between bands is already over 1 at 0.3 eV, the lowest energy that is looked at, so no onset is given. A clear window, in which it stays under 1 just above the plasmon, is looked for only where the plasmon lies under 5 eV.", "At 633 nm, depending on the polarisation, it reflects 55% across c and 64% along c, a contrast of 9 points.", "The absorption of a small sphere of it in water has no strong, clear peak between 0.5 and 5 eV, but rises to 41 μm² per μm³ by 5 eV. The sphere's plasmon needs ε₁ near −3.5 and a small ε₂.", "From 2.25 eV to 2.89 eV, ε₁ is negative for one polarisation and positive for another, and that is the widest of several such stretches. But to count as hyperbolic it has to be larger in size than ε₂ in both, and no such range is 0.05 eV wide. Within that stretch it comes nearest at 2.73 eV, where ε is 10 + 42i across c and −7.1 + 31i along c."]}, "run_times": {"this_property": ["r²SCAN single point with independent-particle optics (4 atoms, 1,210 k-points, 605-point k-mesh for the optics, 56 bands, k·p interpolation between the k-points): 33 s on 4 vCPUs (Intel Xeon)."]}}